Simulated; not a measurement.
{"formula": "NbS2Cl2", "space_group": "C2/m", "property": "relaxed structure and ground state", "method": {"name": "rVV10", "program": "VASP 6.6.1", "in_general": "The crystal is relaxed with density functional theory in VASP, a plane-wave PAW code, using rVV10, a nonlocal van der Waals functional, with spin. DFT starts from a learned potential's guess (PET-MAD or PET-OMat) where that lies near the starting structure, and from the starting structure too where the guess goes far. A few collinear magnetic orders are tried wherever a moment survives, and the relaxation keeps the starting symmetry unless such an order lowers it. All this is at 0 K, for perfectly ordered crystals, without zero-point energy, spin–orbit coupling or a Hubbard U. VASP gives the energies, forces and stresses, and our own optimiser moves the atoms and the cell, with the stress corrected for the finite cutoff."}, "structure": {"cell": {"a": 6.304, "b": 11.257, "c": 6.629, "beta": 110.91}, "sites": [["Nb", "4g", 0, 0.1292, 0], ["S", "4i", 0.1521, 0, 0.332], ["S", "4i", 0.347, 0, 0.1441], ["Cl", "8j", 0.2235, 0.2072, 0.7647]], "relaxed_in": "rVV10", "starting_structure": "a measured one from the Crystallography Open Database", "before_relaxation": {"space_group": "C2/m", "cell": {"a": 6.278, "b": 11.091, "c": 6.693, "beta": 111.06}, "sites": [["Nb", "4g", 0, 0.1295, 0], ["S", "4i", 0.1468, 0, 0.3242], ["S", "4i", 0.3441, 0, 0.1477], ["Cl", "8j", 0.2214, 0.2077, 0.7653]]}}, "values": {"volume_Å3_per_atom": 21.97, "density_g_per_cm3": 3.45, "formation_energy_eV_per_atom": -1.164, "band_gap_eV": 1.3, "least_direct_gap_eV": 1.3, "magnetic_order": "none"}, "measured": ["Measured at an unlisted temperature: a = 6.278 Å, b = 11.091 Å, c = 6.693 Å and β = 111.06° (Rijnsdorp et al., Journal of Solid State Chemistry 30, 365, 1979; COD 1522781). The relaxed volume is 1.0% larger. In the measured cell, the relaxed fractional coordinates put every atom within 0.06 Å of its measured place."], "notes_on_the_results": {"notes": ["Relaxed NbS₂Cl₂: space group C2/m, 10 atoms in the primitive cell, 21.97 Å³ per atom, 3.45 g/cm³", "Neighbours: Nb has 4 S (2 at 2.51 and 2 at 2.52 Å), 4 Cl (2 at 2.60 and 2 at 2.63 Å) and 1 Nb at 2.91 Å. S1 has 1 S at 2.04 Å and 2 Nb at 2.52 Å. S2 has 1 S at 2.04 Å and 2 Nb at 2.51 Å. Cl has 2 Nb at 2.60 and 2.63 Å (105° apart).", "The strongest bonds, judged by their lengths, form layers, and the shortest contact between those is S–S at 3.42 Å.", "Formation energy: −1.164 eV per atom, from bcc Nb (space group Im-3m), orthorhombic S₈ (space group Fddd) and Cl₂ molecules.", "Magnetism: no moments survive from a start with parallel spins.", "Band gap (rVV10): 1.30 eV, direct, at the zone-boundary point k = (0, 1, 0.5). The conduction bands are as low at a point near k = (0.12, 1, 0.29), to within 0.01 eV. Here k is in the reciprocal axes of the conventional cell."]}, "run_times": {"this_calculation": ["VASP, rVV10 single point (10 atoms, 3×3×3 k-mesh, spin-polarised, light settings): 52 s on 16 vCPUs (AMD EPYC).", "The learned potential PET-OMat, finite-difference Hessian to precondition DFT's relaxation, 3 runs (10 atoms): 8 to 9 s each on 4 vCPUs (Intel Xeon), summing to 25 s.", "VASP, rVV10 relaxation, 3 runs (10 atoms): from 2.0 min (3×3×3 k-mesh, 3 steps) to 3.5 min (3×3×3 k-mesh, 6 steps) on 16 vCPUs, summing to 8.7 min.", "VASP, rVV10 single point with band energies (10 atoms, 36 k-points, bands at 191 k-points): 2.8 min on 16 vCPUs (AMD EPYC).", "Together these used 3.3 vCPU-hours."]}}